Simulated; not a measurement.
{"series": "Ions by the loss of NEtMe from M(NEtMe)2(OH), in the gas", "what_changes": "the central atom, M", "about": "These values are gathered from the members' own records, and the series may have further members that aren't given here. A pair of members is compared in the methods that have both. The methods disagree on it if two put it in opposite orders, each by more than any stated margin, and it's otherwise too close to tell if one is within that margin. Signs are counted likewise. A percentage is null where the mean size is within the margin. Agreement between methods doesn't show that they're right.", "quantities": [{"quantity": "the threshold at 0 K of dissociative attachment, with the electron on what is lost, in eV", "methods_and_checks": ["A threshold is the least energy that an electron has to bring for the parts at rest, with no barrier or resonance calculated, and a negative one means that the step gives out energy. Single points in PySCF, in a triple-zeta basis with diffuse functions (quadruple zeta for CCSD(T)), on ωB97X-D3(BJ) structures, with a shared spin–orbit shift and, unless the value is vertical, zero-point energy. A member may never have been made. Each ion has the lowest form that any start reached. Other isomers weren't searched for, and may lie lower. Thresholds of attachment aren't checked against measurements."], "members": [{"member": "e⁻ + Sc(NEtMe)2(OH) → Sc(NEtMe)(OH) + NEtMe⁻", "note": "Sc(NEtMe)(OH) has 1 further Sc–C contact at a bonding distance (2.82 Å).", "ωB97M-V": 3.14, "PBE0-D3(BJ)": 3.05, "r²SCAN-D4": 2.96, "B2GP-PLYP-D3(BJ)": 3.21}, {"member": "e⁻ + Y(NEtMe)2(OH) → Y(NEtMe)(OH) + NEtMe⁻", "ωB97M-V": 2.97, "PBE0-D3(BJ)": 2.83, "r²SCAN-D4": 2.73, "B2GP-PLYP-D3(BJ)": 2.97}, {"member": "e⁻ + La(NEtMe)2(OH) → La(NEtMe)(OH) + NEtMe⁻", "note": "La(NEtMe)2(OH) has 1 further La–C contact at a bonding distance (3.23 Å). La(NEtMe)(OH) has 1 further La–C contact at a bonding distance (3.11 Å).", "ωB97M-V": 2.87, "PBE0-D3(BJ)": 2.73, "r²SCAN-D4": 2.6, "B2GP-PLYP-D3(BJ)": 2.86}, {"member": "e⁻ + P(NEtMe)2(OH) → P(NEtMe)(OH) + NEtMe⁻", "ωB97M-V": 2.51, "PBE0-D3(BJ)": 2.4, "r²SCAN-D4": 2.21, "B2GP-PLYP-D3(BJ)": 2.44}, {"member": "e⁻ + As(NEtMe)2(OH) → As(NEtMe)(OH) + NEtMe⁻", "ωB97M-V": 1.99, "PBE0-D3(BJ)": 1.94, "r²SCAN-D4": 1.79, "B2GP-PLYP-D3(BJ)": 1.99}, {"member": "e⁻ + Sb(NEtMe)2(OH) → Sb(NEtMe)(OH) + NEtMe⁻", "ωB97M-V": 1.84, "PBE0-D3(BJ)": 1.8, "r²SCAN-D4": 1.66, "B2GP-PLYP-D3(BJ)": 1.86}], "agreement": {"margin": 0.05, "all methods": {"on_each_member's_sign": {"agree": 6, "disagree": 0}, "on_each_pair's_order": {"agree": 15, "disagree": 0}}, "PBE0-D3(BJ) against ωB97M-V": {"on_each_member's_sign": {"agree": 6, "disagree": 0}, "on_each_pair's_order": {"agree": 15, "disagree": 0}, "mean_difference": -0.095, "mean_absolute_difference_as_percent_of_the_mean_size": 3.7, "mean_absolute_difference_in_changes_between_members_as_percent_of_their_mean_size": 8.1}, "r²SCAN-D4 against ωB97M-V": {"on_each_member's_sign": {"agree": 6, "disagree": 0}, "on_each_pair's_order": {"agree": 15, "disagree": 0}, "mean_difference": -0.228, "mean_absolute_difference_as_percent_of_the_mean_size": 8.9, "mean_absolute_difference_in_changes_between_members_as_percent_of_their_mean_size": 9.3}, "B2GP-PLYP-D3(BJ) against ωB97M-V": {"on_each_member's_sign": {"agree": 6, "disagree": 0}, "on_each_pair's_order": {"agree": 15, "disagree": 0}, "mean_difference": 0.00167, "mean_absolute_difference_as_percent_of_the_mean_size": 1.1, "mean_absolute_difference_in_changes_between_members_as_percent_of_their_mean_size": 8.1}}}, {"quantity": "the threshold at 0 K of dissociative ionisation, in eV", "methods_and_checks": ["A threshold is the least energy that an electron has to bring for the parts at rest, with no barrier or resonance calculated, and a negative one means that the step gives out energy. Single points in PySCF, in a triple-zeta basis with diffuse functions (quadruple zeta for CCSD(T)), on ωB97X-D3(BJ) structures, with a shared spin–orbit shift and, unless the value is vertical, zero-point energy. A member may never have been made. Each ion has the lowest form that any start reached. Other isomers weren't searched for, and may lie lower. The check that follows covers only the members that are marked as within it. On 16 measured thresholds of dissociative ionisation (of halomethanes, three hydrides and three carbonyls), ωB97M-V is off by a mean of 0.25 eV (2.1%), which passes the limit of 3% that was set beforehand, as do its trends."], "members": [{"member": "e⁻ + Sc(NEtMe)2(OH) → Sc(NEtMe)(OH)⁺ + NEtMe + 2 e⁻", "ωB97M-V": 8.95, "PBE0-D3(BJ)": 8.81, "r²SCAN-D4": 8.69, "B2GP-PLYP-D3(BJ)": 9.02}, {"member": "e⁻ + Y(NEtMe)2(OH) → Y(NEtMe)(OH)⁺ (rearranged) + NEtMe + 2 e⁻", "note": "Y(NEtMe)(OH)⁺ has 1 new Y–C contact at a bonding distance (2.75 Å). So this value isn't comparable with an intact ion's.", "ωB97M-V": 8.65, "PBE0-D3(BJ)": 8.5, "r²SCAN-D4": 8.39, "B2GP-PLYP-D3(BJ)": 8.71}, {"member": "e⁻ + La(NEtMe)2(OH) → La(NEtMe)(OH)⁺ + NEtMe + 2 e⁻", "note": "La(NEtMe)2(OH) has 1 further La–C contact at a bonding distance (3.23 Å).", "ωB97M-V": 8.0, "PBE0-D3(BJ)": 7.88, "r²SCAN-D4": 7.78, "B2GP-PLYP-D3(BJ)": 8.08}, {"member": "e⁻ + P(NEtMe)2(OH) → P(NEtMe)(OH)⁺ + NEtMe + 2 e⁻", "ωB97M-V": 8.84, "PBE0-D3(BJ)": 8.82, "r²SCAN-D4": 8.62, "B2GP-PLYP-D3(BJ)": 8.8}, {"member": "e⁻ + As(NEtMe)2(OH) → As(NEtMe)(OH)⁺ + NEtMe + 2 e⁻", "ωB97M-V": 8.74, "PBE0-D3(BJ)": 8.65, "r²SCAN-D4": 8.46, "B2GP-PLYP-D3(BJ)": 8.66}, {"member": "e⁻ + Sb(NEtMe)2(OH) → Sb(NEtMe)(OH)⁺ + NEtMe + 2 e⁻", "ωB97M-V": 8.71, "PBE0-D3(BJ)": 8.56, "r²SCAN-D4": 8.39, "B2GP-PLYP-D3(BJ)": 8.61}], "agreement": {"margin": 0.05, "all methods": {"on_each_member's_sign": {"agree": 6, "disagree": 0}, "on_each_pair's_order": {"agree": 11, "disagree": 1, "too_close_to_tell": 3}}, "PBE0-D3(BJ) against ωB97M-V": {"on_each_member's_sign": {"agree": 6, "disagree": 0}, "on_each_pair's_order": {"agree": 13, "disagree": 0, "too_close_to_tell": 2}, "mean_difference": -0.112, "mean_absolute_difference_as_percent_of_the_mean_size": 1.3, "mean_absolute_difference_in_changes_between_members_as_percent_of_their_mean_size": 15.9}, "r²SCAN-D4 against ωB97M-V": {"on_each_member's_sign": {"agree": 6, "disagree": 0}, "on_each_pair's_order": {"agree": 13, "disagree": 0, "too_close_to_tell": 2}, "mean_difference": -0.26, "mean_absolute_difference_as_percent_of_the_mean_size": 3.0, "mean_absolute_difference_in_changes_between_members_as_percent_of_their_mean_size": 12.7}, "B2GP-PLYP-D3(BJ) against ωB97M-V": {"on_each_member's_sign": {"agree": 6, "disagree": 0}, "on_each_pair's_order": {"agree": 12, "disagree": 1, "too_close_to_tell": 2}, "mean_difference": -0.00167, "mean_absolute_difference_as_percent_of_the_mean_size": 0.8, "mean_absolute_difference_in_changes_between_members_as_percent_of_their_mean_size": 27.1}}}, {"quantity": "the threshold at 0 K of dissociative attachment, with the electron on what remains, in eV", "methods_and_checks": ["A threshold is the least energy that an electron has to bring for the parts at rest, with no barrier or resonance calculated, and a negative one means that the step gives out energy. Single points in PySCF, in a triple-zeta basis with diffuse functions (quadruple zeta for CCSD(T)), on ωB97X-D3(BJ) structures, with a shared spin–orbit shift and, unless the value is vertical, zero-point energy. A member may never have been made. Each ion has the lowest form that any start reached. Other isomers weren't searched for, and may lie lower. Thresholds of attachment aren't checked against measurements."], "members": [{"member": "e⁻ + Sc(NEtMe)2(OH) → Sc(NEtMe)(OH)⁻ (rearranged) + NEtMe", "note": "Sc(NEtMe)(OH)⁻ has 1 stretched or broken Sc–C bond (4.10 Å). So this value isn't comparable with an intact ion's.", "ωB97M-V": 3.07, "PBE0-D3(BJ)": 3.0, "r²SCAN-D4": 3.01, "B2GP-PLYP-D3(BJ)": 3.16}, {"member": "e⁻ + Y(NEtMe)2(OH) → Y(NEtMe)(OH)⁻ + NEtMe", "ωB97M-V": 2.8, "PBE0-D3(BJ)": 2.7, "r²SCAN-D4": 2.69, "B2GP-PLYP-D3(BJ)": 2.84}, {"member": "e⁻ + La(NEtMe)2(OH) → La(NEtMe)(OH)⁻ + NEtMe", "note": "La(NEtMe)2(OH) has 1 further La–C contact at a bonding distance (3.23 Å).", "ωB97M-V": 2.82, "PBE0-D3(BJ)": 2.69, "r²SCAN-D4": 2.68, "B2GP-PLYP-D3(BJ)": 2.84}, {"member": "e⁻ + P(NEtMe)2(OH) → P(NEtMe)(OH)⁻ + NEtMe", "ωB97M-V": 2.51, "PBE0-D3(BJ)": 2.45, "r²SCAN-D4": 2.29, "B2GP-PLYP-D3(BJ)": 2.54}, {"member": "e⁻ + As(NEtMe)2(OH) → As(NEtMe)(OH)⁻ + NEtMe", "ωB97M-V": 1.67, "PBE0-D3(BJ)": 1.65, "r²SCAN-D4": 1.52, "B2GP-PLYP-D3(BJ)": 1.75}, {"member": "e⁻ + Sb(NEtMe)2(OH) → Sb(NEtMe)(OH)⁻ + NEtMe", "ωB97M-V": 1.27, "PBE0-D3(BJ)": 1.25, "r²SCAN-D4": 1.16, "B2GP-PLYP-D3(BJ)": 1.38}], "agreement": {"margin": 0.05, "all methods": {"on_each_member's_sign": {"agree": 6, "disagree": 0}, "on_each_pair's_order": {"agree": 14, "disagree": 0, "too_close_to_tell": 1}}, "PBE0-D3(BJ) against ωB97M-V": {"on_each_member's_sign": {"agree": 6, "disagree": 0}, "on_each_pair's_order": {"agree": 14, "disagree": 0, "too_close_to_tell": 1}, "mean_difference": -0.0667, "mean_absolute_difference_as_percent_of_the_mean_size": 2.8, "mean_absolute_difference_in_changes_between_members_as_percent_of_their_mean_size": 6.3}, "r²SCAN-D4 against ωB97M-V": {"on_each_member's_sign": {"agree": 6, "disagree": 0}, "on_each_pair's_order": {"agree": 14, "disagree": 0, "too_close_to_tell": 1}, "mean_difference": -0.132, "mean_absolute_difference_as_percent_of_the_mean_size": 5.6, "mean_absolute_difference_in_changes_between_members_as_percent_of_their_mean_size": 7.5}, "B2GP-PLYP-D3(BJ) against ωB97M-V": {"on_each_member's_sign": {"agree": 6, "disagree": 0}, "on_each_pair's_order": {"agree": 14, "disagree": 0, "too_close_to_tell": 1}, "mean_difference": 0.0617, "mean_absolute_difference_as_percent_of_the_mean_size": 2.6, "mean_absolute_difference_in_changes_between_members_as_percent_of_their_mean_size": 5.3}}}]}